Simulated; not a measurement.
{"formula": "Zn2Sb", "space_group": "C2/m", "property": "plasma frequency and Fermi velocity", "method": {"name": "r²SCAN", "program": "The DFT code and BoltzTraP2 26.3.1", "known_error": "In our tests on 28 metals, its plasma frequencies missed the measured ones by 13% in the median and were mostly too high, most of all in the magnets Fe and FeSn, at 1.7 and 2.6 times the measured."}, "notes": ["BoltzTraP2 interpolated the bands from 1334 irreducible k-points. The sums over the Fermi surface are at 300 K, without spin–orbit coupling. The plasma frequency is Drude's, unscreened. All electrons are taken to have one mean free path λ, which isn't calculated. Correlations that make electrons heavier are left out."], "values": {"plasma_frequency_eV": 6.74, "rms_fermi_velocity_1e5_m_per_s": 10.4, "resistivity_times_mean_free_path_1e-16_ohm_m2": 12.2, "lowest_plasma_frequency_eV": 4.59, "highest_plasma_frequency_eV": 9.17, "resistivity_times_mean_free_path_along_best_axis_1e-16_ohm_m2": 7.25, "resistivity_times_mean_free_path_along_worst_axis_1e-16_ohm_m2": 23.2}, "structure": {"cell": {"a": 12.971, "b": 3.468, "c": 5.861, "beta": 115.07}, "sites": [["Zn", "4i", 0.0821, 0, 0.2361], ["Zn", "4i", 0.2433, 0, 0.6702], ["Sb", "4i", 0.3968, 0, 0.1684]], "relaxed_in": "r²SCAN", "starting_structure": "a calculated one from the Alexandria database"}, "ground_state": {"method": "r²SCAN", "program": "dft", "energy_above_hull_meV_per_atom": 157, "magnetic_order": "none"}, "notes_on_the_results": {"notes": ["The plasma frequency is 9.17 eV along b, 5.58 at 22° from [10−1] and 4.59 at 22° from [101], with a root mean square of 6.74. On their own k-mesh, these sums have 0.32 states per eV and atom at the Fermi level.", "The resistivity times λ is 7.25 × 10⁻¹⁶ Ω m² along b, 15.4 at 19° from c and 23.2 at 19° from the normal to the bc plane, with a harmonic mean of 12.2."]}, "run_times": {"this_property": ["r²SCAN single point with band energies (6 atoms, 384 k-points, bands at 176 k-points): 27 s on 4 vCPUs (Intel Xeon).", "r²SCAN single point with band energies, 4 runs (6 atoms, 384 k-points): from 7 s (bands at 320 k-points) to 18 s (bands at 1,334 k-points) on 16 vCPUs, summing to 55 s.", "BoltzTraP2, band interpolation and Boltzmann transport, 3 runs (6 atoms, 4 bands): from 8 s (176 irreducible k-points) to 13 s (1,334 irreducible k-points) on 4 vCPUs (AMD EPYC), summing to 33 s.", "Together these used 19 vCPU-minutes."]}}